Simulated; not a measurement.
{"formula": "C7H8AgN5O3", "space_group": "P-1", "property": "effective masses", "method": {"name": "r²SCAN+rVV10 without spin–orbit coupling or phonons, as the bare bands' conductivity masses, averaged over each edge's carriers at 300 K", "program": "The DFT code and BoltzTraP2 26.3.1"}, "notes": ["A carrier's mass is the harmonic mean over directions.", "The distance to the next band is the least at one k-point, among the states within 0.1 eV of the edge.", "Values are capped at 50 mₑ. A heavier mass is only rough, and the interpolation's noise can make it far too light.", "Coordinates of k are in the reciprocal axes of the conventional cell.", "The remaining notes are on the crystal's structure and ground state.", "r²SCAN+rVV10 puts Cu's and Ag's filled d levels too high, so such a compound's gap is typically 0.6 to 1.1 eV too narrow, and can close."], "caution": "Some of these results are doubtful; see the notes after them.", "structure": {"cell": {"a": 4.828, "b": 9.509, "c": 10.373, "alpha": 103.48, "beta": 101.58, "gamma": 97.95}, "sites": [["Ag", "2i", 0.1575, 0.4451, 0.3955], ["C", "2i", 0.0751, 0.2719, 0.6162], ["C", "2i", 0.0291, 0.7712, 0.1498], ["C", "2i", 0.1257, 0.1361, 0.7851], ["C", "2i", 0.1279, 0.6599, 0.2045], ["C", "2i", 0.2465, 0.0178, 0.8323], ["C", "2i", 0.3117, 0.1597, 0.4885], ["C", "2i", 0.29, 0.5575, 0.1338], ["O", "2i", 0.3345, 0.7066, 0.8835], ["O", "2i", 0.2764, 0.1906, 0.1606], ["O", "2i", 0.4088, 0.6401, 0.6799], ["N", "2i", 0.0746, 0.6384, 0.321], ["N", "2i", 0.1696, 0.1604, 0.666], ["N", "2i", 0.1672, 0.2724, 0.5033], ["N", "2i", 0.32, 0.0874, 0.5835], ["N", "2i", 0.4895, 0.7203, 0.8028], ["H", "2i", 0.0702, 0.7837, 0.0538], ["H", "2i", 0.1337, 0.9103, 0.7641], ["H", "2i", 0.2235, 0.0225, 0.9351], ["H", "2i", 0.1581, 0.4463, 0.0997], ["H", "2i", 0.4736, 0.0284, 0.8303], ["H", "2i", 0.3446, 0.5899, 0.0467], ["H", "2i", 0.4153, 0.1305, 0.4057], ["H", "2i", 0.4849, 0.5513, 0.2051]], "relaxed_in": "r²SCAN+rVV10", "starting_structure": "a measured one from the Crystallography Open Database"}, "values": {"electron_mass_mₑ": 6.2, "electron_masses_by_direction_mₑ": {"at 4° from [011]": 3.1, "at 20° from [1−11]": 8.5, "at 36° from a": 24}, "electron_density_of_states_mass_mₑ": 5.8, "effective_density_of_conduction_states_at_300_K_per_cm3": 3.5e+20, "conduction_bottom_at": "near k = (−0.39, 0.04, 0.45)", "distance_to_the_next_conduction_band_eV": 0.06, "hole_mass_mₑ": 8.7, "hole_masses_by_direction_mₑ": {"along a": 3.0, "at 15° from c": "over 50", "at 9° from the normal to the ac plane": "over 50"}, "hole_density_of_states_mass_mₑ": 12, "effective_density_of_valence_states_at_300_K_per_cm3": 1.1e+21, "valence_top_at": "near k = (−0.39, 0.04, 0.45)", "distance_to_the_next_valence_band_eV": 0.11}, "ground_state": {"method": "r²SCAN+rVV10", "program": "dft", "energy_above_hull_meV_per_atom": 370, "magnetic_order": "none"}, "notes_on_the_results": {"notes": ["Holes, whose edge lies at a point near k = (−0.39, 0.04, 0.45): 2.97 mₑ along a, 130 at 15° from c and 370 at 9° from the normal to the ac plane, with a harmonic mean of 8.66. Their density-of-states mass, with all bands and valleys, is 12.3 mₑ. At the edge's own wavevector, the next band lies 0.26 eV lower. Among the states within 0.1 eV of the edge, that vertical distance falls to about 0.11 eV.", "The remaining notes are on the crystal's structure and ground state.", "The crystal's relaxation moved far from the starting structure.", "Its volume ends 7% smaller than in the measured structure from which it began. The calculation leaves out thermal and zero-point expansion."], "on_the_method": {"known_error": "We have no test on bands as narrow as its electrons' and holes', whose masses depend strongly on the functional, and whose real carriers often hop as small polarons."}}, "run_times": {"this_property": ["r²SCAN+rVV10 single point with band energies, 6 runs (48 atoms, 20 k-points): from 9 s (bands at 1 k-point) to 46 s (bands at 320 k-points) on 16 vCPUs (Intel Xeon), summing to 3.0 min.", "BoltzTraP2, band interpolation and Boltzmann transport (48 atoms, 4 bands, 599 irreducible k-points): 4 s on 4 vCPUs (AMD EPYC).", "Together these used 49 vCPU-minutes."]}}